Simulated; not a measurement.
{"formula": "CoSc2IO8", "space_group": "Cmmm", "property": "relaxed structure and formation energy", "method": {"name": "r²SCAN", "program": "dft", "known_error": "On oxides and halides in our tests, it missed measured formation enthalpies by 0.07 eV per atom and volumes by 1% on average. Its competing phases and elements may have used any of our builds. Put on one zero, their energies agreed within 0.13 meV per atom in nine of ten, but about one magnetic run in fifty ended in another state."}, "notes": ["A learned potential took the relaxation's first steps, and DFT finished it. No distortion of lower symmetry was looked for, except any that an order of spins or orbitals brings, so the crystal may be unstable against one.", "The values with spin–orbit coupling rest on a further run, with no atom moved and the spins started along c. All the others leave it out.", "The hull is built from a list of measured and predicted phases of these elements, in the same method. Most of those were relaxed by a learned potential and then loosely by DFT, which in a few left the potential's cell as it was.", "In our tests the cohesive energies of 22 transition metals missed by 0.4 eV per atom on average, and a compound carries its elements' errors in proportion.", "A label such as O1 counts that element's sites, in the structure's order.", "Our list of phases has no other structure of this formula, so none was compared.", "Its gap is called direct or indirect in the zone of the magnetic cell, which is twice as large as the crystal's primitive cell and folds its bands.", "r²SCAN can choose the wrong magnetic order, or give one to a crystal that really has none."], "caution": "Some of these results are doubtful; see the notes after them.", "values": {"formation_energy_eV_per_atom": -1.958, "energy_above_hull_meV_per_atom": 24, "cohesive_energy_eV_per_atom": 5.02, "band_gap_eV": 1.22, "gap_is_direct": false, "least_direct_gap_eV": 1.24, "density_g_per_cm3": 4.9, "volume_Å3_per_atom": 11.41, "magnetic_order": "antiferromagnetic", "kind_of_order_is_decided_in_this_method": true, "net_moment_μB_per_formula_unit": 0.0, "formation_energy_with_spin_orbit_eV_per_atom": -1.95, "band_gap_with_spin_orbit_eV": 1.22, "dimensions_of_bonding": 3, "is_polar": false, "nearest_neighbours_Å": {"Co–O": 1.86, "I–O": 1.87, "Sc–O": 2.04}, "neighbours": {"Co": "6 O (2 at 1.86 and 4 at 2.14 Å, the nearest two 180° apart) [CoO₆ octahedron, uneven bonds, angles 72 to 108°]", "Sc": "6 O (2 at 2.04, 2 at 2.12 and 2 at 2.14 Å) [ScO₆ octahedron, angles 80 to 98°]", "I": "6 O (2 at 1.87 and 4 at 1.89 Å) [IO₆ octahedron, angles 83 to 97°]", "O1": "1 Co at 1.86 Å and 2 Sc at 2.04 Å", "O2": "1 I at 1.87 Å and 2 Sc at 2.12 Å", "O3": "1 I at 1.89 Å, 1 Sc at 2.14 Å and 1 Co at 2.14 Å"}, "shortest_distances_of_other_pairs_Å": {"Sc–Sc": 3.03, "Co–Sc": 3.56}, "lowest_mixture_of_other_formulas": [{"formula": "Sc(IO3)3", "space_group": "R-3", "share_of_atoms": 0.361, "formation_energy_eV_per_atom": -1.002, "structure_is_from": "the Materials Project"}, {"formula": "Sc2O3", "space_group": "Ia-3", "share_of_atoms": 0.347, "formation_energy_eV_per_atom": -3.857, "structure_is_from": "the Materials Project"}, {"formula": "CoO2", "space_group": "Pnnm", "share_of_atoms": 0.25, "formation_energy_eV_per_atom": -1.12, "structure_is_from": "our own calculations"}, {"formula": "O2", "space_group": "C2/m", "share_of_atoms": 0.042, "formation_energy_eV_per_atom": -0.028, "structure_is_from": "the Materials Project"}], "energy_above_that_mixture_meV_per_atom": 24}, "structure": {"cell": {"a": 6.444, "b": 6.763, "c": 6.284}, "sites": [["Co", "2a", 0, 0, 0], ["Sc", "4l", 0, 0.5, 0.2412], ["I", "2d", 0, 0, 0.5], ["O", "4g", 0.2879, 0, 0], ["O", "4h", 0.2899, 0, 0.5], ["O", "8n", 0, 0.1857, 0.276]], "relaxed_in": "r²SCAN", "before_relaxation": {"source": "a calculated one from the Alexandria database", "space_group": "Cmmm", "cell": {"a": 6.509, "b": 6.853, "c": 6.328}, "sites": [["Co", "2a", 0, 0, 0], ["Sc", "4l", 0, 0.5, 0.2406], ["I", "2d", 0, 0, 0.5], ["O", "4g", 0.2892, 0, 0], ["O", "4h", 0.2908, 0, 0.5], ["O", "8n", 0, 0.1853, 0.2741]]}}, "notes_on_the_results": {"notes": ["Through its 6 O, Co shares edges with 2 I, and corners with 8 Sc. Through its 6 O, Sc shares edges with 2 Sc, and corners with 4 Co and 4 I. Through its 6 O, I shares edges with 2 Co, and corners with 8 Sc.", "The formation energy is relative to ferromagnetic fcc Co (lower in r²SCAN than its usual form), hcp Sc (ferromagnetic in r²SCAN, unlike the real metal; the moments lower that metal by about 40 meV per Sc atom), solid I₂ and O₂ molecules.", "Without a U, the gap in r²SCAN of a compound with moments on an open d shell can be several times too narrow."]}, "run_times": {"relaxation_and_ground_state": ["The learned potential PET-OMat, first guess at the structure, which DFT may not use (12 atoms): 9 s on 4 vCPUs (AMD EPYC).", "r²SCAN single point, 10 runs: from 7 s (12 atoms, 96 k-points, light settings) to 22 s (24 atoms, 48 k-points, spin-polarised, light settings) on 4 vCPUs (Intel Xeon), summing to 2.5 min.", "r²SCAN single point, 3 runs (24 atoms, spin-polarised): from 4 s (48 k-points, light settings) to 11 s (128 k-points) on 16 vCPUs, summing to 23 s.", "r²SCAN relaxation (12 atoms, 144 k-points, spin-polarised, 7 steps): 16 s on 16 vCPUs (Intel Xeon).", "r²SCAN relaxation (12 atoms, 144 k-points, 8 steps): 19 s on 4 vCPUs (Intel Xeon).", "r²SCAN single point with band energies, 4 runs (24 atoms, spin-polarised): from 11 s (30 k-points, bands at 14 k-points) to 58 s (128 k-points, bands at 60 k-points) on 16 vCPUs, summing to 1.9 min.", "r²SCAN+SOC single point with band energies (24 atoms, 30 k-points, bands at 14 k-points): 46 s on 16 vCPUs (Intel Xeon).", "Together these used 65 vCPU-minutes."]}}